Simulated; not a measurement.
{"formula": "La7Ga3", "space_group": "P6_3mc", "property": "a calculation that gave no result", "of": {"calculation": "small strains"}, "method": {"name": "small strains, for the crystal as relaxed in r²SCAN", "program": "The DFT code for the ground state"}, "caution": "The crystal's structure or ground state is in some doubt; see the notes after the results.", "structure": {"cell": {"a": 10.763, "c": 6.546}, "sites": [["La", "2b", "1/3", "2/3", 0], ["La", "6c", 0.1258, 0.8742, 0.209], ["La", "6c", 0.4611, 0.5389, 0.4554], ["Ga", "6c", 0.189, 0.811, 0.7503]], "relaxed_in": "r²SCAN", "starting_structure": "a calculated one from the Alexandria database"}, "ground_state": {"method": "r²SCAN", "program": "dft", "energy_above_hull_meV_per_atom": 31, "magnetic_order": "antiferromagnetic"}, "notes_on_the_results": {"notes": ["A strained cell's calculation didn't finish.", "The remaining notes are on the crystal's structure and ground state.", "Only some starts reach its moments, and DFT often gives such a metal moments that the real one lacks, so this one's may not be real."]}, "run_times": {"this_calculation": ["r²SCAN relaxation in a fixed cell for the elastic constants, 2 runs (20 atoms, 539 k-points, spin-polarised, 5 steps): 16 to 18 min each on 16 vCPUs (Intel Xeon).", "r²SCAN relaxation in a fixed cell for the elastic constants, with its SCF unconverged, 2 runs (20 atoms, 539 k-points, spin-polarised): 77 min to 3.2 h each on 16 vCPUs (Intel Xeon).", "r²SCAN relaxation in a fixed cell for the elastic constants, unfinished (20 atoms, 539 k-points, spin-polarised): 7.3 h on 16 vCPUs (Intel Xeon).", "Together these used 197 vCPU-hours."]}}